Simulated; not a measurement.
{"formula": "CaLuCuSeS2", "space_group": "Cmcm", "property": "Bader charges", "method": {"name": "r²SCAN, with Bader's analysis of the density", "program": "our DFT code", "known_error": "In our tests on over 100 crystals, our DFT code's and VASP's mean charges of an element differed by 0.01 e in the median, and by about 0.3 e at most, in perchlorates, where our DFT code's match a calculation with all the electrons."}, "notes": ["A Bader charge is not an oxidation state: in a salt it's usually smaller, and in an alloy it also counts how the atoms share the space.", "Our own script averages the atoms' charges, and gives any maximum of the density on a bond between two like atoms of a non-metal or metalloid to those atoms.", "The remaining notes are on the crystal's structure and ground state.", "r²SCAN puts Cu's and Ag's filled d levels too high, so such a compound's gap is typically 0.6 to 1.1 eV too narrow, and can close."], "values": {"mean_charges_e": {"Ca": 1.54, "Lu": 1.95, "Cu": 0.32, "Se": -1.21, "S": -1.3}, "mean_basin_volumes_Å3": {"Ca": 14.0, "Lu": 13.7, "Cu": 13.2, "Se": 29.4, "S": 28.4}}, "structure": {"cell": {"a": 3.837, "b": 12.841, "c": 10.316}, "sites": [["Ca", "4c", 0, 0.2315, 0.25], ["Lu", "4a", 0, 0, 0], ["Cu", "4c", 0, 0.5249, 0.25], ["Se", "4c", 0, 0.9063, 0.25], ["S", "8f", 0, 0.3665, 0.5737]], "relaxed_in": "r²SCAN", "starting_structure": "a calculated one from the Open Quantum Materials Database"}, "ground_state": {"method": "r²SCAN", "program": "our DFT code", "energy_above_hull_meV_per_atom": 17, "magnetic_order": "none"}, "run_times": {"this_property": ["Our DFT code, r²SCAN single point with Bader charges (12 atoms, 180 k-points): 51 s on 4 vCPUs (Intel Xeon)."]}}